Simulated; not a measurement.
{"formula": "TlZnGaO4", "space_group": "R3m", "property": "refractive index and optical absorption", "method": {"name": "r²SCAN by independent particles, moved to HSE06's gap, without excitons, local fields, phonons or spin–orbit coupling", "program": "dft", "known_error": "In our tests on 54 crystals with direct gaps over 1.2 eV, it missed the refractive index measured below the gap by 3% on average, while Abbe numbers were about a quarter too high, and absorption near the edge was often only half the measured."}, "notes": ["The onsets share the error of HSE06's gap. In our tests on 31 oxides and halides of Zn, Cd, Ga, In, Ge, Sn or Sb, HSE06's gap was nearly always narrower than the measured one, by 0.55 eV on average.", "The remaining notes are on the crystal's structure and ground state.", "The gap of an oxide of Zn, Cd, In or tetravalent Sn in r²SCAN is often half the real one."], "caution": "Some of these results are doubtful; see the notes after them.", "values": {"refractive_index_at_long_wavelengths": 2.1, "electronic_permittivity": 4.43, "refractive_index_at_589_nm": 2.26, "refractive_index_at_589_nm_by_polarisation": {"across c": 2.28, "along c": 2.24}, "birefringence_at_long_wavelengths": 0.011, "birefringence_at_589_nm": 0.04, "abbe_number": null, "onset_of_direct_absorption_at_1_per_μm_eV": 2.0, "onset_above_band_gap_eV": 0.04, "onset_of_direct_absorption_at_10_per_μm_eV": 3.57, "direct_absorption_at_589_nm_per_μm": 1.9, "efficiency_of_an_ideal_solar_cell_0.5_μm_thick_by_direct_absorption_percent": 20.9}, "structure": {"cell": {"a": 3.379, "c": 25.946}, "sites": [["Tl", "3a", 0, 0, 0], ["Zn", "3a", 0, 0, 0.2136], ["Ga", "3a", 0, 0, 0.7861], ["O", "3a", 0, 0, 0.1211], ["O", "3a", 0, 0, 0.2897], ["O", "3a", 0, 0, 0.7117], ["O", "3a", 0, 0, 0.8613]], "relaxed_in": "r²SCAN", "starting_structure": "a calculated one, made by putting other elements into a structure from the Materials Project or the Crystallography Open Database and relaxing it with the learned potential PET-OMat"}, "ground_state": {"method": "r²SCAN", "program": "dft", "energy_above_hull_meV_per_atom": 41, "magnetic_order": "none"}, "notes_on_the_results": {"notes": ["Every transition is moved up by 1.11 eV, which makes the least direct gap 1.97 eV, as in HSE06. That is also its band gap, to within 0.02 eV.", "The transition across r²SCAN's least direct gap, at Γ, is allowed: its Kane energy 2|p|²/m is 1.25 eV, as a mean over polarisations (1.9 across c and 0.00 along c). That is summed over the 2 transitions within about 0.03 eV of the lowest.", "Some polarisation reaches 1 per μm at 1.99 eV, and at 2.46 eV all of them do, a spread of 0.48 eV. By axis, it is first reached at 1.99 eV across c and 2.46 eV along c.", "Up to 9 eV, the mean ε₂, smoothed by 0.1 eV, has a peak of 4.1 at 8.4 eV.", "Light of 589 nm lies above the direct gap, so the index there is the real part of a complex one, which we haven't tested and which can change fast with the wavelength. The mean index rises by 0.0271 from 656 to 486 nm, for an Abbe number of 46.5, which doesn't count, since the crystal absorbs at or near those wavelengths.", "Sunlight (AM1.5G) offers 15.4 mA/cm² above the band gap of 1.96 eV, of which a film 500 nm thick on a mirror, with no reflection at its front, absorbs 13.7. With only the radiative loss of a perfect absorber with that gap, a film's efficiency would be 20.9%. That is as uncertain as the absorption near the edge.", "The shift exceeds the gap that it corrects, so the strength of the absorption near the edge is uncertain. If p, d or f levels of Tl form a band edge, spin–orbit coupling mixes them, which can shrink the spread between polarisations."]}, "run_times": {"this_property": ["HSE06 single point with band energies (7 atoms, 200 k-points, bands at 2 k-points): 11 s on 16 vCPUs (AMD EPYC).", "r²SCAN single point with independent-particle optics (7 atoms, 432 k-points, 51 bands, k·p interpolation between the k-points): 23 s on 4 vCPUs (Intel Xeon).", "r²SCAN single point with independent-particle optics (7 atoms, 432 k-points, 1 k-point for the optics, 10 empty bands): 25 s on 4 vCPUs (Intel Xeon).", "Together these used 6.1 vCPU-minutes."]}}